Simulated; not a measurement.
{"formula": "Sc3Pd5", "space_group": "Cmmm", "property": "optical response and colour of a metal", "method": {"name": "r²SCAN", "program": "dft", "known_error": "In our tests on 21 metals, its reflectance near 633 nm missed the measured one by 4 percentage points in the median, but by 19 to 28 in copper, TiN and AuAl₂, and in an earlier test by 38 in VN."}, "notes": ["The spectrum is that of independent particles, without local fields or spin–orbit coupling. The free electrons' damping isn't calculated, but taken as 0.1 eV. The transitions between bands are smeared by 0.1 eV, and their lifetimes, which would smooth peaks and dips, are left out.", "A reflectance is a flat surface's at normal incidence, and the colour is that of its mirror reflection in daylight. They and ε are means over polarisations. The film is free-standing and has that mean ε, and the sunlight is AM1.5G. The sphere is far smaller than the wavelength, and a value for a range is a mean over photon energy.", "The lowest plasmon is taken as the first energy at which ε₁ rises through zero with an ε₂ under 2, or under 5 if that zero is sharp. The strongest peak of energy loss can lie far higher. Over 8 eV ε₁ often grazes zero, so the plasmon can be many eV wide, and another zero could have counted. Its energy hasn't been tested against measurement."], "caution": "The crystal's structure or ground state is in some doubt; see the notes after the results.", "structure": {"cell": {"a": 7.218, "b": 8.481, "c": 4.382}, "sites": [["Sc", "2a", 0, 0, 0], ["Sc", "4j", 0, 0.2922, 0.5], ["Pd", "2b", 0.5, 0, 0], ["Pd", "4e", 0.25, 0.25, 0], ["Pd", "4h", 0.2115, 0, 0.5]], "relaxed_in": "r²SCAN", "starting_structure": "a calculated one from the Open Quantum Materials Database"}, "values": {"unscreened_plasma_energy_of_free_electrons_eV": 3.7, "least_unscreened_plasma_energy_over_polarisations_eV": 3.4, "polarisation_of_plasmon_and_onset": "along c", "lowest_plasmon_eV": 10.59, "interband_onset_eV": null, "reflectance_percent": {"450 nm": 45, "550 nm": 50, "633 nm": 48, "650 nm": 49}, "permittivity_at_633_nm": {"ε1": 2.5, "ε2": 17}, "interband_ε2": {"0.5 eV": 69, "0.75 eV": 49, "1 eV": 27, "1.25 eV": 22, "1.5 eV": 19, "2 eV": 17, "3 eV": 11, "5 eV": 12}, "colour_CIELAB": {"L*": 75, "a*": -1, "b*": 4, "C*": 4}, "sunlight_absorbed_by_an_opaque_piece_percent": 45, "daylight_through_a_10_nm_film_percent": 27, "width_of_hyperbolic_range_eV": 0.0, "absorption_of_a_small_sphere_in_water_um2_per_um3": {"400 to 700 nm": 17, "700 to 1350 nm": 6.7}, "mean_interband_ε2_from_800_to_2500_nm": 35}, "ground_state": {"method": "r²SCAN", "program": "dft", "energy_above_hull_meV_per_atom": 22, "magnetic_order": "none"}, "notes_on_the_results": {"notes": ["The free electrons' plasma energy is 3.70 eV (3.4 along a, 3.6 along b and 4.0 along c). The plasmon is given for light polarised along c, where the crystal conducts best. That polarisation's ε₁ first rises through zero at 1.61 eV, but with an ε₂ of 16 that is too damped to count as a plasmon. The lowest zero that is sharp, or has little loss, is the plasmon at 10.59 eV.", "Up to 8 eV, the mean ε₂ of the transitions between bands has a local peak of 14 at 4.6 eV. For light polarised along c, the ε₂ of the transitions between bands is already over 1 at 0.3 eV, the lowest energy that is looked at, so no onset is given. A clear window, in which it stays under 1 just above the plasmon, is looked for only where the plasmon lies under 5 eV.", "At 633 nm, by axis, ε is 2.0 + 11i along a, 5.9 + 24i along b and −0.32 + 16i along c. Depending on the polarisation, it reflects 41% along a, 53% along b and 51% along c, a contrast of 13 points by the unrounded values.", "The absorption of a small sphere of it in water has no strong, clear peak between 0.5 and 5 eV, but rises to 45 μm² per μm³ by 5 eV. The sphere's plasmon needs ε₁ near −3.5 and a small ε₂.", "From 0.99 eV to 3.20 eV, ε₁ is negative for one polarisation and positive for another, and that is the widest of several such stretches. But to count as hyperbolic it has to be larger in size than ε₂ in both, and no such range is 0.05 eV wide. Within that stretch it comes nearest at 2.68 eV, where ε is 3.7 + 12i along a, −4.8 + 14i along b and 5.2 + 12i along c.", "The remaining notes are on the crystal's structure and ground state.", "The crystal lies 22 meV per atom above another structure of this formula, one from OQMD in space group Cmcm."]}, "run_times": {"this_property": ["r²SCAN single point with independent-particle optics (8 atoms, 448 k-points, 112-point k-mesh for the optics, 144 bands, k·p interpolation between the k-points): 43 s on 4 vCPUs (AMD EPYC)."]}}